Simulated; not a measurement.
{"formula": "CdZn4Se4S", "space_group": "Imm2", "property": "orbital make-up of the electronic states", "method": {"name": "r²SCAN, with Löwdin's projections of the states", "program": "our DFT code", "known_error": "In our tests on 61 crystals, our DFT code and VASP agreed within 0.05 eV on a centre and 1 point on a share nine times in ten, but another choice of orbitals often changes a share by 10 to 60% of itself, and typically moves a centre by 0.1 eV, or by 0.3 for an early metal's d and 0.7 for a metal's p."}, "notes": ["Our DFT code projects the states on free atoms' orbitals, made orthogonal by Löwdin's method, and our own script averages over energy, so counts and shares are approximate.", "A shell's centre is the mean energy of the middle 80% of its filled states, over all its element's atoms, and its marks are the means around their 10% and 90% points. Its count includes its share of the bonds, so a formally empty shell has one too.", "In our tests against measurement (in arXiv:1505.05245 and arXiv:2007.11150), r²SCAN put the d states of Zn and Cd 1.6 to 3.2 eV too high.", "Energies are from the valence-band top, and states are counted down to −17 eV. A shell may have gaps between its marks, so its centre is a mean and needn't be a level. Weight in a distant band can pull a mark far out, and the centre too.", "The shares of the highest filled and the lowest empty state are means over any states that are degenerate with them. Those within 0.3 eV can differ, since a flatter band nearby can outweigh that state.", "These states are calculated without spin–orbit coupling, which would split Se 4p.", "The remaining notes are on the crystal's structure and ground state.", "The gap in r²SCAN is typically 20 to 30% too narrow, by our tests."], "caution": "Some of these results are doubtful; see the notes after them.", "structure": {"cell": {"a": 4.029, "b": 20.111, "c": 5.722}, "sites": [["Cd", "2a", 0, 0, 0], ["Zn", "4d", 0, 0.203, 0.0214], ["Zn", "4d", 0, 0.4007, 0.0199], ["Se", "4d", 0, 0.1049, 0.276], ["Se", "4d", 0, 0.3016, 0.2744], ["S", "2b", 0, 0.5, 0.2311]], "relaxed_in": "r²SCAN", "starting_structure": "a calculated one from the Materials Project"}, "values": {"filled_shells": {"Cd 4d": {"electrons_per_atom": 10.0, "centre_eV": -7.96, "lower_mark_eV": -8.1, "upper_mark_eV": -7.6}, "Zn 3d": {"electrons_per_atom": 10.0, "centre_eV": -6.32, "lower_mark_eV": -6.5, "upper_mark_eV": -5.8}, "Se 4p": {"electrons_per_atom": 5.2, "centre_eV": -2.35, "lower_mark_eV": -5.3, "upper_mark_eV": -0.7}, "S 3p": {"electrons_per_atom": 5.2, "centre_eV": -2.61, "lower_mark_eV": -5.6, "upper_mark_eV": -1.0}}, "shares_within_0.3_eV_of_the_valence_band_top_percent": {"Se 4p": 78, "S 3p": 13, "Zn 3d": 6, "Cd 4d": 1, "the rest": 3}, "shares_within_0.3_eV_of_the_conduction_band_bottom_percent": {"Se 4p": 6, "S 3p": 1, "the rest": 92}, "shares_of_the_highest_filled_state_percent": {"Se 4p": 80, "S 3p": 11, "Zn 3d": 6, "Cd 4d": 1, "the rest": 2}, "shares_of_the_lowest_empty_state_percent": {"the rest": 100}}, "ground_state": {"method": "r²SCAN", "program": "our DFT code", "energy_above_hull_meV_per_atom": 13, "magnetic_order": "none"}, "notes_on_the_results": {"notes": ["The rest of the states lies in shells that aren't named, such as most elements' outer s, or in no orbital, as between the atoms. At the conduction-band bottom it is so large that the named shells are a poor description. Most metals' empty p shells aren't projected on, so their neighbours' counts and shares take in part of that weight."]}, "run_times": {"this_property": ["Our DFT code, r²SCAN single point with density of states (10 atoms, 7×7×7 k-mesh, 14×14×14 k-mesh for the density of states): 87 s on 16 vCPUs (Intel Xeon)."]}}